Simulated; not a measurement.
{"material": "amorphous SiO₂/largely crystalline HfO₂ with an oxide layer of 75% Na and 25% Dy", "family": "dipole layers between amorphous silica and largely crystalline hafnia", "design": {"dopant": "Na", "codopant": "Dy", "share": 25}, "added_cations_1e14_per_cm2": {"Dy": 1.81, "Na": 5.44}, "method": "Learned potentials made this structure. NEP89 quenched the two films, and PET-MAD relaxed them, and then, with every mass set to 25 u, melted the middle of the stack at 5000 K, held it at 3200 K for 4.5 ps, cooled it to 1400 K in 9 ps and then to 100 K, and relaxed it. r²SCAN in our DFT code at 500 eV (PAW, Γ point, dipole correction) then relaxed it for up to 12 steps, towards 0.12 eV/Å. Atoms tagged 0 stayed where the potentials put them, and those tagged 2 moved as one body. The undoped stacks' and crystalline oxides' values were calculated beforehand in our DFT code, with the same PAW files. A threshold shift is the vacuum step of a blank, which is the same stack with a layer of HfO₂, less this stack's. The learned potential is poor for open 4f shells, so it melted Y in place of Dy, and only the DFT relaxation tells the two apart. There Dy is trivalent, with its 4f electrons held in the core, so their levels are left out of the gap.", "check_against_measurements": "This method missed its check: for six elements, differences between mean shifts were 0.32 V off, where 0.25 was allowed and predicting no change gives 0.44. That supports a large change's direction, and not its size. The other quantities are unchecked. Measured with Dy alone, in other stacks: about −0.25 V from a 1 nm cap, of which an unknown share reached the interface (Van Elshocht et al., Journal of Vacuum Science and Technology B 27, 209, 2009). No measured shift was compared for Na.", "limits": "There is no silicon channel, gate metal or fixed charge, and the layer was put at the interface by hand. The potentials have no explicit long-range electrostatics. PET-MAD's energies favour large dipoles more than r²SCAN's do, so it probably exaggerates differences between layers. The slab's free faces can set its gap. The melt's height is fixed by an assumed volume for each oxide, which the added thickness mostly repeats.", "note": "This is one small glass. Its step scatters from glass to glass by 0.6 to 1.2 V, depending on the layer, so only the mean of many is a prediction. A state's shares are as our DFT code divides it among the atoms, and another division would give other shares.", "caution": "Some of these results are doubtful; see the notes after them.", "zero_of_the_shifts": "The blank only adds HfO₂ to HfO₂, which should shift nothing, yet its vacuum step lies 0.26 ± 0.05 V from that of the stack with no layer, for an unknown cause. So the zero of these shifts is unsure by about that much, and those from the blank were mostly more negative than the measured ones.", "threshold_shift_of_all_cells_V": {"mean": -1.34, "standard_error": 0.082, "cells": 127, "mean_from_the_stack_with_no_layer": -1.087}, "r2SCAN": {"vacuum_step_hafnia_less_silica_eV": 1.004, "slab_gap_eV": 2.855, "highest_filled_state_shares": {"Si": 0.04, "O": 0.94, "Hf": 0.01, "Na": 0.01, "Dy": 0.0}, "lowest_empty_state_shares": {"Si": 0.29, "O": 0.68, "Hf": 0.0, "Na": 0.03, "Dy": 0.0}, "threshold_shift_V": -2.845, "largest_force_left_eV_per_angstrom": 0.089, "dopants": {"Dy": {"effective_coordination_number": 5.1, "oxygen_bond_angstrom": 2.251, "share_of_its_oxygens_on_Si": 0.5, "share_of_its_oxygens_on_Hf": 0.6}, "Na": {"effective_coordination_number": 4.52, "oxygen_bond_angstrom": 2.385, "share_of_its_oxygens_on_Si": 0.72, "share_of_its_oxygens_on_Hf": 0.36}}, "Si_O_Si_bridges": 43, "oxygens_on_one_Si": 10, "O_O_bonds": 0}, "structure_from_the_learned_potentials": {"cell_angstrom": [10.5, 10.5, 28.0], "elements": "Si O O O O Si Si O O O Si O Si O O Si Si O Si Si O O O O O O O Si O O Si O O O O O O O Si O Si Si O O Si O Si O O O O Si O O O O Si O O O Si O O Si O O Si O O Si Si Si O O O O Hf O O Hf Hf O O O O O Hf O O O O O Hf O O O Hf O O O O O O Hf O O Hf Hf Hf O O O O O Hf O O Hf Hf Hf O O Hf O O Hf O O O O Hf Hf O O Hf O Hf O Hf Hf O Hf Hf O Na O O Na Na Dy Na Dy Na O O O Na O", "tags": "11111010010010001101010101001101001111001001101010010010000111100101101111211121121112111212112221221111212212122111111222222121212211222212222211111111111111", "positions_angstrom": [[7.602, 3.504, 12.713], [7.519, 9.205, 11.684], [10.322, 9.307, 11.478], [0.509, 2.076, 14.674], [7.834, 5.087, 12.424], [1.683, 9.349, 5.821], [9.053, 7.147, 9.347], [3.358, 4.165, 8.417], [4.925, 0.256, 5.579], [8.629, 8.693, 9.5], [9.61, 0.079, 6.005], [5.833, 0.377, 8.045], [2.741, 1.835, 11.447], [0.012, 7.313, 8.697], [5.95, 8.423, 5.249], [5.747, 9.278, 8.315], [8.632, 2.224, 9.944], [1.55, 2.927, 11.451], [7.364, 8.308, 6.093], [5.263, 9.063, 14.554], [2.105, 6.207, 7.664], [10.445, 4.791, 12.07], [8.967, 1.576, 5.827], [8.712, 2.944, 13.741], [4.511, 8.769, 7.37], [5.541, 9.214, 9.928], [7.072, 8.589, 7.677], [4.584, 9.181, 5.776], [8.868, 0.664, 10.356], [2.418, 8.334, 11.21], [1.116, 0.447, 8.126], [7.644, 2.739, 11.165], [8.209, 4.13, 6.518], [3.106, 8.949, 5.098], [9.479, 6.959, 13.345], [3.17, 5.989, 12.593], [3.388, 1.917, 9.862], [5.372, 9.691, 12.893], [8.014, 2.541, 6.749], [8.266, 6.064, 8.418], [8.847, 9.611, 10.81], [0.682, 6.831, 7.293], [0.907, 7.991, 6.214], [10.427, 4.572, 15.283], [5.908, 8.884, 11.574], [1.533, 2.036, 8.111], [9.802, 3.024, 14.997], [8.243, 2.182, 8.321], [1.371, 5.007, 9.833], [2.145, 10.183, 7.133], [6.48, 2.259, 6.342], [1.37, 9.602, 11.063], [10.131, 0.107, 7.563], [10.202, 5.732, 6.637], [6.124, 3.359, 13.269], [7.892, 6.78, 5.924], [8.597, 5.654, 6.868], [3.987, 2.076, 7.151], [8.492, 9.428, 5.686], [9.112, 6.541, 10.781], [0.561, 3.999, 10.816], [3.56, 6.501, 9.862], [9.926, 3.192, 9.973], [5.31, 1.259, 6.783], [0.48, 10.253, 5.127], [2.008, 0.375, 11.786], [3.064, 2.584, 8.349], [1.341, 10.086, 9.479], [5.11, 7.475, 11.634], [2.675, 5.5, 8.984], [3.512, 7.027, 11.482], [9.241, 5.89, 12.239], [1.879, 0.278, 17.114], [9.1, 2.878, 16.546], [1.975, 9.359, 21.088], [4.924, 7.494, 14.483], [7.119, 9.428, 17.437], [7.212, 8.05, 19.11], [8.973, 9.359, 21.087], [3.765, 9.798, 17.321], [1.841, 6.75, 18.806], [3.725, 9.033, 22.901], [5.528, 0.433, 17.267], [1.917, 5.571, 17.191], [2.459, 8.314, 17.76], [1.97, 1.386, 20.887], [0.304, 4.204, 17.422], [0.27, 5.418, 19.245], [3.7, 5.761, 19.189], [5.474, 4.107, 21.087], [5.455, 5.58, 17.261], [8.975, 4.111, 21.09], [5.574, 6.802, 18.818], [3.966, 9.851, 15.228], [3.723, 1.34, 22.841], [0.223, 6.592, 22.852], [3.725, 10.472, 21.37], [9.058, 5.412, 17.409], [7.224, 6.591, 22.846], [1.975, 4.11, 21.085], [5.19, 8.392, 17.67], [7.234, 0.253, 19.209], [3.659, 0.234, 19.177], [5.59, 1.774, 18.719], [0.226, 3.781, 22.9], [0.106, 7.968, 18.821], [5.474, 7.886, 22.477], [0.223, 10.474, 21.371], [7.179, 4.346, 17.217], [7.222, 3.781, 22.902], [0.279, 0.233, 19.243], [0.223, 9.034, 22.9], [8.972, 1.387, 20.89], [5.52, 3.081, 17.036], [3.736, 4.248, 17.306], [7.304, 5.197, 15.39], [3.714, 2.069, 12.642], [9.006, 1.455, 18.687], [8.865, 6.882, 18.794], [8.973, 7.887, 22.478], [8.975, 6.638, 20.893], [3.725, 6.59, 22.849], [5.473, 2.635, 22.476], [5.471, 1.386, 20.89], [0.223, 1.34, 22.843], [1.96, 1.634, 18.714], [7.222, 9.032, 22.901], [9.016, 10.492, 17.274], [5.472, 6.634, 20.893], [0.421, 8.186, 15.816], [8.974, 2.635, 22.476], [1.973, 7.888, 22.481], [2.012, 3.042, 17.183], [7.186, 5.467, 19.169], [0.224, 5.226, 21.378], [5.475, 9.357, 21.085], [3.725, 5.224, 21.376], [7.224, 1.34, 22.848], [0.304, 9.358, 17.348], [7.224, 5.223, 21.375], [1.972, 6.638, 20.896], [1.974, 2.636, 22.473], [7.225, 10.474, 21.374], [3.724, 3.782, 22.901], [4.908, 2.13, 14.85], [0.123, 2.723, 18.822], [7.424, 2.771, 18.687], [1.955, 0.503, 14.537], [2.848, 8.459, 8.831], [9.248, 6.626, 15.422], [2.018, 3.91, 13.859], [5.392, 5.388, 14.244], [2.494, 7.136, 15.328], [3.836, 4.38, 15.31], [3.789, 2.799, 18.904], [8.517, 7.946, 17.043], [5.67, 1.581, 11.866], [6.615, 9.361, 15.391]]}, "structure_after_r2SCAN": {"cell_angstrom": [10.5, 10.5, 28.0], "elements": "Si O O O O Si Si O O O Si O Si O O Si Si O Si Si O O O O O O O Si O O Si O O O O O O O Si O Si Si O O Si O Si O O O O Si O O O O Si O O O Si O O Si O O Si O O Si Si Si O O O O Hf O O Hf Hf O O O O O Hf O O O O O Hf O O O Hf O O O O O O Hf O O Hf Hf Hf O O O O O Hf O O Hf Hf Hf O O Hf O O Hf O O O O Hf Hf O O Hf O Hf O Hf Hf O Hf Hf O Na O O Na Na Dy Na Dy Na O O O Na O", "tags": "11111010010010001101010101001101001111001001101010010010000111100101101111211121121112111212112221221111212212122111111222222121212211222212222211111111111111", "positions_angstrom": [[7.423, 3.74, 12.584], [7.464, 9.201, 11.722], [10.301, 9.376, 11.458], [0.308, 2.362, 14.317], [7.928, 5.25, 12.329], [1.683, 9.349, 5.821], [9.071, 7.116, 9.356], [3.358, 4.165, 8.417], [4.925, 0.256, 5.579], [8.581, 8.625, 9.593], [9.61, 0.079, 6.005], [5.833, 0.377, 8.045], [2.806, 1.825, 11.391], [0.012, 7.313, 8.697], [5.95, 8.423, 5.249], [5.747, 9.278, 8.315], [8.58, 2.251, 9.954], [1.634, 2.918, 11.329], [7.364, 8.308, 6.093], [4.942, 9.374, 14.288], [2.105, 6.207, 7.664], [10.526, 4.708, 12.103], [8.967, 1.576, 5.827], [8.362, 3.035, 13.686], [4.511, 8.769, 7.37], [5.513, 9.189, 9.893], [7.072, 8.589, 7.677], [4.584, 9.181, 5.776], [8.733, 0.672, 10.376], [2.414, 8.368, 11.164], [1.116, 0.447, 8.126], [7.556, 2.868, 11.076], [8.209, 4.13, 6.518], [3.106, 8.949, 5.098], [9.699, 7.11, 13.108], [3.128, 5.994, 12.462], [3.435, 1.862, 9.807], [5.158, 9.848, 12.612], [8.014, 2.541, 6.749], [8.266, 6.064, 8.418], [8.796, 9.621, 10.852], [0.682, 6.831, 7.293], [0.907, 7.991, 6.214], [10.108, 4.838, 14.976], [5.858, 8.908, 11.511], [1.533, 2.036, 8.111], [9.6, 3.245, 14.774], [8.243, 2.182, 8.321], [1.359, 5.008, 9.804], [2.145, 10.183, 7.133], [6.48, 2.259, 6.342], [1.355, 9.631, 11.054], [10.131, 0.107, 7.563], [10.202, 5.732, 6.637], [5.895, 3.749, 12.98], [7.892, 6.78, 5.924], [8.597, 5.654, 6.868], [3.987, 2.076, 7.151], [8.492, 9.428, 5.686], [9.365, 6.346, 10.655], [0.584, 3.967, 10.79], [3.567, 6.542, 9.804], [9.93, 3.144, 9.989], [5.31, 1.259, 6.783], [0.48, 10.253, 5.127], [2.003, 0.403, 11.753], [3.064, 2.584, 8.349], [1.326, 10.081, 9.465], [5.123, 7.457, 11.61], [2.675, 5.5, 8.984], [3.504, 7.073, 11.412], [9.402, 5.898, 12.183], [1.634, 0.776, 16.712], [9.026, 3.1, 16.351], [1.691, 9.869, 20.692], [4.519, 7.83, 14.26], [6.844, 9.874, 17.077], [6.932, 8.551, 18.759], [8.689, 9.869, 20.691], [3.484, 10.284, 16.96], [1.537, 7.243, 18.417], [3.441, 9.543, 22.505], [5.242, 0.926, 16.842], [1.614, 6.04, 16.816], [2.147, 8.805, 17.362], [1.686, 1.896, 20.491], [0.022, 4.635, 17.134], [-0.02, 5.927, 18.865], [3.41, 6.256, 18.789], [5.19, 4.617, 20.691], [5.149, 6.078, 16.86], [8.691, 4.621, 20.694], [5.279, 7.301, 18.438], [3.671, 10.228, 14.876], [3.439, 1.85, 22.445], [-0.061, 7.102, 22.455], [3.441, 10.982, 20.974], [8.776, 5.812, 17.055], [6.94, 7.101, 22.45], [1.691, 4.62, 20.689], [4.884, 8.884, 17.324], [6.946, 0.759, 18.798], [3.389, 0.717, 18.794], [5.336, 2.237, 18.342], [-0.058, 4.291, 22.504], [-0.206, 8.446, 18.391], [5.19, 8.396, 22.081], [-0.061, 10.984, 20.975], [6.836, 4.86, 16.916], [6.938, 4.291, 22.506], [0.017, 0.713, 18.821], [-0.061, 9.544, 22.504], [8.688, 1.897, 20.494], [5.246, 3.568, 16.716], [3.43, 4.714, 17.011], [7.042, 5.594, 15.051], [3.761, 2.05, 12.588], [8.754, 1.934, 18.266], [8.573, 7.356, 18.405], [8.689, 8.397, 22.081], [8.691, 7.148, 20.497], [3.441, 7.1, 22.453], [5.189, 3.145, 22.08], [5.187, 1.896, 20.494], [-0.061, 1.85, 22.447], [1.684, 2.106, 18.355], [6.938, 9.542, 22.505], [8.731, 10.871, 16.912], [5.188, 7.144, 20.497], [0.068, 8.646, 15.458], [8.69, 3.145, 22.08], [1.689, 8.398, 22.084], [1.718, 3.506, 16.847], [6.881, 5.971, 18.776], [-0.06, 5.736, 20.982], [5.191, 9.867, 20.689], [3.441, 5.734, 20.979], [6.94, 1.85, 22.451], [0.078, 9.856, 16.959], [6.94, 5.733, 20.979], [1.688, 7.148, 20.5], [1.69, 3.146, 22.077], [6.941, 10.984, 20.977], [3.44, 4.292, 22.504], [4.699, 2.465, 14.695], [-0.124, 3.215, 18.573], [7.169, 3.261, 18.296], [1.773, 0.83, 14.199], [2.83, 8.483, 8.805], [8.945, 6.974, 15.104], [1.716, 4.217, 13.788], [5.048, 5.708, 13.992], [2.145, 7.606, 15.033], [3.533, 4.693, 15.032], [3.516, 3.276, 18.548], [8.08, 8.284, 16.629], [5.764, 1.57, 12.004], [6.319, 9.732, 15.033]]}, "notes_on_the_results": {"known_limit": "Where our DFT code holds a lanthanide's 4f shell in the core, it uses pslibrary's PAW files with an added f projector. That projector was set by agreement with VASP, so a repeat in VASP isn't wholly independent. "}, "run_times": ["melt and quench of 2 cells with the learned potential PET-MAD, 64 runs (158 atoms): 2,603 to 5,170 s each on 4 vCPUs (AMD EPYC, Intel Xeon).", "r²SCAN relaxation in our DFT code, 127 runs (158 atoms): 119 to 779 s each on 16 vCPUs (AMD EPYC, Intel Xeon).", "HSE06 single point in our DFT code, 4 runs (158 atoms): 431 to 1,361 s each on 16 vCPUs (AMD EPYC, Intel Xeon)."]}